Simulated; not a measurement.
{"formula": "C19H14O2S3", "space_group": "P-1", "property": "Bader charges", "method": {"name": "r²SCAN+rVV10, with Bader's analysis of the density", "program": "our DFT code", "known_error": "In our tests on over 100 crystals, our DFT code's and VASP's mean charges of an element differed by 0.01 e in the median, and by about 0.3 e at most, in perchlorates, where our DFT code's match a calculation with all the electrons."}, "notes": ["Sites are numbered by element in the order of the structure's list, and are given only where an element's atoms differ by 0.05 e or more.", "A Bader charge is not an oxidation state: in a salt it's usually smaller, and in an alloy it also counts how the atoms share the space.", "Our own script averages the atoms' charges, and gives any maximum of the density on a bond between two like atoms of a non-metal or metalloid to those atoms.", "The remaining notes are on the crystal's structure and ground state.", "In a crystal of molecules, the gap in r²SCAN+rVV10 was typically 35 to 45% narrower than by G₀W₀ in our tests."], "caution": "The crystal's structure or ground state is in some doubt; see the notes after the results.", "structure": {"cell": {"a": 7.458, "b": 11.786, "c": 11.241, "alpha": 60.11, "beta": 88.24, "gamma": 73.93}, "sites": [["C", "2i", -0.019, 0.2833, 0.2175], ["C", "2i", 0.0289, 0.761, 0.3192], ["C", "2i", 0.0054, 0.2892, 0.0916], ["C", "2i", 0.106, 0.1049, 0.7791], ["C", "2i", 0.0958, 0.3287, 0.2679], ["C", "2i", 0.1226, 0.6644, 0.2833], ["C", "2i", 0.158, 0.0693, 0.9146], ["C", "2i", 0.1443, 0.3404, 0.0155], ["C", "2i", 0.1887, 0.0122, 0.7352], ["C", "2i", 0.2316, 0.538, 0.391], ["C", "2i", 0.2328, 0.3826, 0.1905], ["C", "2i", 0.2568, 0.3884, 0.0638], ["C", "2i", 0.288, 0.9442, 1.0044], ["C", "2i", 0.3197, 0.8871, 0.8254], ["C", "2i", 0.3294, 0.4245, 0.3783], ["C", "2i", 0.3358, 0.96, 0.3422], ["C", "2i", 0.3434, 0.4432, 0.2361], ["C", "2i", 0.3691, 0.8523, 0.9605], ["C", "2i", 0.4189, 0.3024, 0.4965], ["H", "2i", 0.0864, 0.7455, 0.9473], ["H", "2i", 0.1277, 0.7557, 0.7237], ["H", "2i", 0.0967, 0.1391, 0.9511], ["H", "2i", 0.077, 0.324, 0.3661], ["H", "2i", 0.112, 0.6824, 0.1794], ["H", "2i", 0.1497, 0.0404, 0.6297], ["H", "2i", 0.1618, 0.3458, 0.9168], ["H", "2i", 0.2274, 0.9196, 0.3298], ["H", "2i", 0.2707, 0.0556, 0.341], ["H", "2i", 0.3256, 0.9173, 0.1094], ["H", "2i", 0.362, 0.4321, 0.0044], ["H", "2i", 0.3838, 0.8161, 0.7905], ["H", "2i", 0.4262, 0.9795, 0.2605], ["H", "2i", 0.468, 0.7535, 0.0316], ["O", "2i", 0.0603, 0.7289, 0.445], ["O", "2i", 0.4403, 0.512, 0.1615], ["S", "2i", 0.2434, 0.5168, 0.5556], ["S", "2i", 0.4144, 0.305, 0.6472], ["S", "2i", 0.4724, 0.8451, 0.5097]], "relaxed_in": "r²SCAN+rVV10", "starting_structure": "a measured one from the Crystallography Open Database"}, "values": {"mean_charges_e": {"C": 0.04, "H": 0.07, "O": -1.15, "S": 0.21}, "charges_of_unlike_sites_e": {"C1": -0.03, "C2": 0.78, "C3": -0.05, "C4": -0.03, "C5": -0.06, "C6": 0.01, "C7": -0.03, "C8": -0.03, "C9": -0.04, "C10": -0.18, "C11": -0.05, "C12": -0.04, "C13": -0.03, "C14": -0.04, "C15": 0.05, "C16": -0.16, "C17": 1.02, "C18": -0.05, "C19": -0.38, "H1": 0.06, "H2": 0.06, "H3": 0.04, "H4": 0.12, "H5": 0.06, "H6": 0.07, "H7": 0.05, "H8": 0.08, "H9": 0.09, "H10": 0.05, "H11": 0.12, "H12": 0.05, "H13": 0.08, "H14": 0.08, "S1": 0.33, "S2": 0.11, "S3": 0.18}, "mean_basin_volumes_Å3": {"C": 10.5, "H": 6.4, "O": 17.6, "S": 25.1}}, "ground_state": {"method": "r²SCAN+rVV10", "program": "our DFT code", "energy_above_hull_meV_per_atom": 200, "magnetic_order": "none"}, "notes_on_the_results": {"notes": ["The basins leave out 2% of the cell, where the density is under 0.001 electrons per bohr³.", "The remaining notes are on the crystal's structure and ground state.", "Its volume ends 6% smaller and its cell's a ends 7% shorter than in the measured structure from which it began. The calculation leaves out thermal and zero-point expansion."]}, "run_times": {"this_property": ["Our DFT code, r²SCAN+rVV10 single point with Bader charges (76 atoms, 60 k-points): 39 s on 16 vCPUs (AMD EPYC)."]}}